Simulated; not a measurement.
{"formula": "LaPtGeSi", "space_group": "Cmcm", "property": "relaxed structure and formation energy", "method": {"name": "r²SCAN", "program": "dft", "known_error": "On alloys and other crystals with few anions or none in our tests, it missed measured formation enthalpies by 0.05 eV per atom and volumes by 1.5% on average. Its competing phases and elements may have used any of our builds. Put on one zero, their energies agreed within 0.13 meV per atom in nine of ten, but about one magnetic run in fifty ended in another state."}, "notes": ["A learned potential took the relaxation's first steps, and DFT finished it. No distortion of lower symmetry was looked for, except any that an order of spins or orbitals brings, so the crystal may be unstable against one.", "The values with spin–orbit coupling rest on a further run, with no atom moved. All the others leave it out.", "The hull is built from a list of measured and predicted phases of these elements, in the same method. Most of those were relaxed by a learned potential and then loosely by DFT, which in a few left the potential's cell as it was.", "In our tests the cohesive energies of 22 transition metals missed by 0.4 eV per atom on average, and a compound carries its elements' errors in proportion.", "The states at the Fermi level are averaged over about 0.1 eV.", "The formation energy is relative to double hcp La, fcc Pt, diamond Ge and diamond Si.", "Our list of phases has no other structure of this formula, so none was compared."], "structure": {"cell": {"a": 4.352, "b": 17.223, "c": 4.346}, "sites": [["La", "4c", 0, 0.1085, 0.25], ["Pt", "4c", 0, 0.3153, 0.25], ["Ge", "4c", 0, 0.4616, 0.25], ["Si", "4c", 0, 0.7499, 0.25]], "relaxed_in": "r²SCAN", "before_relaxation": {"source": "a calculated one from the Open Quantum Materials Database", "space_group": "Cmcm", "cell": {"a": 4.354, "b": 17.257, "c": 4.373}, "sites": [["La", "4c", 0, 0.1089, 0.25], ["Pt", "4c", 0, 0.3153, 0.25], ["Ge", "4c", 0, 0.4616, 0.25], ["Si", "4c", 0, 0.7498, 0.25]]}}, "values": {"formation_energy_eV_per_atom": -1.108, "energy_above_hull_meV_per_atom": 0, "cohesive_energy_eV_per_atom": 5.65, "band_gap_eV": 0.0, "states_at_fermi_level_per_eV_per_atom": 0.32, "unenhanced_sommerfeld_coefficient_mJ_per_K2_per_mol_of_atoms": 0.75, "density_g_per_cm3": 8.86, "volume_Å3_per_atom": 20.36, "magnetic_order": "none", "formation_energy_with_spin_orbit_eV_per_atom": -1.105, "band_gap_with_spin_orbit_eV": 0.0, "states_at_fermi_level_with_spin_orbit_per_eV_per_atom": 0.32, "dimensions_of_bonding": 3, "is_polar": false, "nearest_neighbours_Å": {"Pt–Si": 2.45, "Pt–Ge": 2.52, "La–Si": 3.27}, "neighbours": {"La": "4 Si at 3.27 Å, 6 Ge (4 at 3.30 and 2 at 3.34 Å) and 4 Pt at 3.34 Å", "Pt": "4 Si at 2.45 Å, 1 Ge at 2.52 Å and 4 La at 3.34 Å", "Ge": "1 Pt at 2.52 Å, 2 Ge at 2.54 Å and 6 La (4 at 3.30 and 2 at 3.34 Å)", "Si": "4 Pt at 2.45 Å, 4 Si at 3.08 Å and 4 La at 3.27 Å"}, "shortest_distances_of_other_pairs_Å": {"Pt–Pt": 3.81}, "lowest_mixture_of_other_formulas": [{"formula": "LaPtGe2", "space_group": "Cmcm", "share_of_atoms": 0.5, "formation_energy_eV_per_atom": -1.011, "structure_is_by_analogy": true}, {"formula": "LaPtSi2", "space_group": "Cmcm", "share_of_atoms": 0.5, "formation_energy_eV_per_atom": -1.101, "structure_is_from": "the Materials Project"}], "energy_above_that_mixture_meV_per_atom": -52}, "notes_on_the_results": {"notes": ["The relaxed crystal is itself among the listed phases, one from OQMD.", "No lower state came from starting with parallel spins."]}, "run_times": {"relaxation_and_ground_state": ["The learned potential PET-MAD, first guess at the structure, which DFT may not use (8 atoms): 11 s on 4 vCPUs (Intel Xeon).", "r²SCAN single point, 5 runs (8 atoms): from 7 s (196 k-points, light settings) to 18 s (196 k-points, spin-polarised, light settings) on 4 vCPUs (AMD EPYC), summing to 61 s.", "r²SCAN relaxation, 2 runs (8 atoms): 12 s (280 k-points, 6 steps) and 12 s (512 k-points, 4 steps) on 16 vCPUs (AMD EPYC).", "r²SCAN single point with band energies (8 atoms, 270 k-points, bands at 238 k-points): 9 s on 16 vCPUs (AMD EPYC).", "r²SCAN single point with density of states (8 atoms, 189 k-points, 1,512-point k-mesh for the density of states): 9 s on 16 vCPUs (AMD EPYC).", "r²SCAN+SOC single point with density of states (8 atoms, 189 k-points, 1,512-point k-mesh for the density of states): 33 s on 16 vCPUs (AMD EPYC).", "Together these used 25 vCPU-minutes."]}}